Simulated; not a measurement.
{"formula": "C4H10Cl2CuN2O4", "space_group": "C2/c", "property": "band gap", "method": {"name": "HSE06, without phonons or spin–orbit coupling", "program": "dft", "known_error": "In our tests on nine magnetic oxides of copper, HSE06's gap was always wider than the measured one, by 1.4 eV on average."}, "notes": ["Whether the gap is direct is judged in the zone of the magnetic cell, which is twice as large as the crystal's primitive cell and folds its bands.", "Excitations within a partly filled d shell can absorb light far below this gap.", "The remaining notes are on the crystal's structure and ground state.", "r²SCAN binds monovalent Cu in oxides too weakly against divalent Cu and the metal, by about 0.1 eV for each Cu atom in our test against measurement. So it makes Cu₂O unstable against CuO and Cu, though the real one is stable. r²SCAN binds monovalent Cu in halides too weakly against divalent Cu and the metal, by 0.3 to 0.5 eV for each Cu atom in our tests against measurement. So it makes the real CuCl, CuBr and CuI unstable, and halides with less Cu too stable.", "r²SCAN+rVV10 can choose the wrong magnetic order, or give one to a crystal that really has none."], "structure": {"cell": {"a": 20.657, "b": 3.892, "c": 15.206, "beta": 132.71}, "sites": [["N", "8f", 0.0449, 0.1281, 0.4708], ["H", "8f", 0.0194, 0.2813, 0.6503], ["H", "8f", 0.0793, 0.2122, 0.4485], ["H", "8f", 0.0827, 0.0918, 0.1982], ["H", "8f", 0.1995, 0.3965, 0.1132], ["H", "8f", 0.2157, 0.3374, 0.8041], ["Cu", "4c", 0.25, 0.25, 0], ["C", "8f", 0.0342, 0.0685, 0.6193], ["C", "8f", 0.078, 0.2065, 0.5792], ["O", "8f", 0.1453, 0.3898, 0.6494], ["O", "8f", 0.2337, 0.2235, 0.1118], ["Cl", "8f", 0.1321, 0.4038, 0.3774]], "relaxed_in": "r²SCAN+rVV10", "starting_structure": "a measured one from the Crystallography Open Database"}, "values": {"band_gap_eV": 3.78, "gap_type": "direct", "least_direct_gap_eV": 3.78, "sizes_of_the_largest_moments_within_atomic_spheres_μB": {"Cu": 0.73}}, "ground_state": {"method": "r²SCAN+rVV10", "program": "dft", "energy_above_hull_meV_per_atom": 123, "band_gap_eV": 1.75, "magnetic_order": "antiferromagnetic"}, "run_times": {"this_property": ["HSE06 single point with band energies (92 atoms, 8 k-points, bands at 4 k-points, spin-polarised): 77 s on 32 vCPUs (AMD EPYC)."]}}